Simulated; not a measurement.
{"formula": "BiI3", "space_group": "R-3", "property": "point defect", "of": {"defect": "interstitial Li"}, "method": {"name": "r²SCAN+rVV10 supercell at one k-point, searched from several starting structures in PBEsol, corrected for its size, and set against HSE06's band edges", "program": "VASP 6.6.1, with our DFT code for the band edges and the permittivity, and pydefect 0.10.1 for the correction"}, "notes": ["Charges from +1 to −1 were calculated, in a supercell of 48 atoms whose images lie 13.5 Å apart. There, at one mean-value k-point, away from Γ, VASP relaxed eleven defect structures with PBEsol, and then, with r²SCAN+rVV10, the best at each charge that the defect held. A relaxation stops, often at its first step in the second functional, once it is predicted to gain under 4 meV more in the first or 8 meV in the second, and that gain is counted. One that runs out of steps may have up to 50 meV left. The size correction (after Kumagai and Oba) uses a static permittivity of 6.1 to 16.1 by axis.", "Only the nearest neighbours are listed, so longer bonds may be left out. In such a compound of Bi, HSE06's gap may be too wide as well as too narrow, and the levels' depths err with it. The edges' error also passes into the formation energies of charged states, and of those with a shallow or localised carrier.", "The remaining notes are on the crystal's structure and ground state.", "Without spin–orbit coupling, the gap in r²SCAN+rVV10 of a compound of Pb, Bi or Po can be far wider than the real one, as it is in PbTe and Bi₂Te₃.", "With spin–orbit coupling a gap in r²SCAN+rVV10 is usually too narrow, so it needn't be nearer the real one than the gap without."], "caution": "Some of these results are doubtful; see the notes after them.", "structure": {"cell": {"a": 7.55, "c": 20.871}, "sites": [["Bi", "6c", 0, 0, 0.1666], ["I", "18f", 0.0033, 0.3353, 0.9198]], "relaxed_in": "r²SCAN+rVV10", "starting_structure": "a measured one from the Crystallography Open Database"}, "values": {"host_band_gap_eV": 3.08, "stable_charges": [1, 0], "further_charges_may_be_stable": true, "transition_levels": [{"charges": "+1/0", "above_valence_band_eV": 2.46, "below_conduction_band_eV": 0.62, "kind": "electron localised at the defect"}], "formation_energy_with_fermi_level_at_valence_band_top_eV": {"+1": -1.61, "0": 0.85}, "formation_energy_with_fermi_level_in_mid_gap_eV": -0.07, "growth_for_these_energies": {"chemical_potentials_from_elements_at_0_K_eV": {"Li": -2.1}, "in_equilibrium_with": ["elemental Bi", "solid LiBiI₄ from our own calculations"]}, "unpaired_electrons": {"+1": 0, "0": 1}, "capture_of_a_carrier": {"charge_before": 0, "captures": "hole", "zero_phonon_line_eV": 2.46, "relaxation_energy_eV": 0.7, "mean_phonon_energy_meV": 10, "huang_rhys_factor": 72.3, "classical_barrier_to_nonradiative_capture_eV": 1.12, "emission_peak_if_radiative_eV": 1.77, "emission_width_at_300_K_eV": 0.45}}, "ground_state": {"method": "r²SCAN+rVV10", "program": "our DFT code", "energy_above_hull_meV_per_atom": 0, "magnetic_order": "none"}, "notes_on_the_results": {"notes": ["Aligned by the mean electrostatic potential, HSE06's valence-band top lies 0.26 eV below r²SCAN+rVV10's, and its conduction-band bottom 0.11 eV above r²SCAN+rVV10's, whose gap is 2.71 eV with the supercell's settings. These values leave out spin–orbit coupling, which narrows the ground state's gap by 1.22 eV. Unless it is said below, a deep level stays put while those edges move, so its depth changes by that edge's shift.", "At the level (+1/0) the electron is localised on a single Bi (one with 6 I neighbours). Its energy is taken from the orbital that it fills, in the distorted cell with that orbital empty, since r²SCAN would spread it out, and moves with the conduction-band bottom from r²SCAN to HSE06.", "At a charge of +1, it has 6 I at 3.00 to 3.04 Å. At a charge of −1, it has 4 I at 2.60 to 3.00 Å, and 2 Bi atoms have moved 0.6 to 0.9 Å off their sites. At a charge of 0 the defect has the localised electron. 59% of its orbital is on one Bi, with 25% in all on two I nearby. The Bi's 6 bonds to I, of 3.05 to 3.15 Å, change by between −0.04 and +0.41 Å.", "By these energies the crystal can't form from I₂ at 1000 K and 1 bar (−1.06 eV for I), so the growth that needs the least of that gas is taken, whether or not it is the best. From its element at 0 K, whatever else that would form, it costs 2.11 eV less.", "At a charge of 0 the defect can capture a hole from the valence-band top, which frees 2.46 eV. The atoms then move, by 7.8 amu^½ Å in mass-weighted distance, and give 0.70 eV to phonons, so the emission peaks at 1.77 eV. Of that relaxation, 0.13 eV is the correction for the cell's size, mostly for the ions' polarisation beyond it. The motion and its forces are only those within the cell. By the forces that set off that motion, the phonons' mean energy is 10 meV, and so the Huang–Rhys factor is 72. That makes the band 0.19 eV wide at half its height in the cold, and 0.45 eV at 300 K. The two states' parabolas cross 1.1 eV up, which is the classical barrier to capture without light. Any error in HSE06's gap passes into these energies. Stiff modes rule the phonons' mean energy, so the Huang–Rhys factor is a lower bound. The hole is taken from its band's edge, though by this method it first traps itself in this crystal, by 0.25 eV, which would lower the zero-phonon line by as much. In our tests in GaN, this method's emission peaks were 0.15 to 0.9 eV too low.", "At a charge of −1 the defect has more electrons than its kind usually holds. The extra electrons may be trapped on the host's atoms beside it, and no run shows whether they would be lower if trapped far away.", "A charge more negative than 0 would be unusual for this defect, and isn't counted. By this method an electron also traps itself in the perfect crystal, by 0.33 eV, so no more than the rest of its depth binds it to the defect. Whether a charge more negative than 0 is stable isn't known, since that turns on an energy that this method can't give.", "These numbers aren't settled, and are only for information. With the Fermi level at the valence-band top, the formation energy came out at 3.42 eV at a charge of −1. Counted from the valence-band top, the runs put the level (0/−1) at 2.56 eV.", "With the Fermi level less than 1.61 eV above the valence-band top its energy is below zero, so it would form until it had pushed the Fermi level back."], "on_the_method": {"known_error": "This sort of defect wasn't checked systematically, but donors' levels deeper than 0.1 eV were 0.4 eV from measured ones on average, and anion vacancies' 0.6 eV; formation energies were 0.5 eV off for Schottky and Frenkel pairs, nearly all in halides, and a like calculation of neutral oxygen vacancies was 0.8 eV off."}}, "run_times": {"this_property": ["Our DFT code, r²SCAN single point, 2 runs (8 atoms): 5 s (3×3×3 k-mesh) and 10 s (5×5×5 k-mesh) on 4 vCPUs (AMD EPYC).", "Our DFT code, r²SCAN single point with band energies, 3 runs (8 atoms, 3×3×3 k-mesh): from 9 s (bands at 25 k-points) to 12 s (bands at 52 k-points) on 4 vCPUs (AMD EPYC), summing to 32 s.", "Our DFT code, HSE06 single point with band energies (8 atoms, 3×3×3 k-mesh, bands at 4 k-points): 55 s on 16 vCPUs (AMD EPYC).", "Our DFT code, r²SCAN single point with band energies (8 atoms, 4×4×4 k-mesh, bands at 4 k-points): 13 s on 4 vCPUs (AMD EPYC).", "Our DFT code, r²SCAN DFPT Γ-point phonons, permittivity and Born charges with their ground state (8 atoms, 4×4×4 k-mesh, further k-points of its own for the field's response): 80 s on 4 vCPUs (AMD EPYC 9R45).", "pydefect, finite-size charge corrections, 18 runs: 2 to 3 s each on 4 vCPUs, summing to 38 s.", "Its runs, timed or not, include those on the perfect crystal, and any on an element, but not those behind its hull of competing phases."]}}